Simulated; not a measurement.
{"formula": "FeTi3S6", "space_group": "P-31c", "property": "surface energy and work function", "of": {"face": "(1 0 -1 0)", "termination": "half a plane of Fe2S4, with Ti3S4 at 1.74 Å beneath it as cut"}, "method": {"name": "r²SCAN on a slab", "program": "dft", "known_error": "In our r²SCAN tests on four faces of Fe and Ni, work functions were 0.25 to 1.0 eV too low, and Fe's mean surface energy matched measurement; other magnets' are untested."}, "notes": ["Those differ slightly, which adds to the error of any difference between the runs, and can by itself fail a check.", "The slab was started in the crystal's magnetic order, and no other was tried at the face.", "The surface stress is rough: in our test on one face of a metal, it went from 0.8 to 1.9 N/m with the mesh and the thickness.", "The moments are sizes, for each element's outermost atoms, however deep those lie. Each is within a sphere whose radius is about 0.4 of its atom's shortest bond, so a change in that bond at the face changes the value by that alone.", "The cut leaves half of one plane on each side, and a face that ends in a whole plane can have very different values.", "The cut breaks 8.7 Ti–S (2.40 to 2.48 Å) and 5.8 Fe–S (2.44 to 2.48 Å) bonds per nm², for the two new faces together.", "The slab is bare and stoichiometric. A learned potential (PET-OMat) chose its cut and starting positions, from which r²SCAN relaxed it. A reconstruction may have been missed, and no other thickness was tried.", "The remaining notes are on the crystal's structure and ground state.", "A real form can lie above another if it is made at high pressure or temperature. DFT can also misrank two forms, as r²SCAN puts rutile above anatase, and hcp Co above bcc.", "r²SCAN can give a metal moments that are too large, or that the real one lacks, and can choose the wrong order."], "caution": "The crystal's structure or ground state is in some doubt; see the notes after the results.", "values": {"surface_energy_J_per_m2": 0.57, "work_function_eV": 5.2, "tensile_surface_stress_averaged_over_directions_N_per_m": -0.3, "outer_atoms_move_out_from_slab_middle_A": {"S": {"least": -0.16, "greatest": 0.32}, "Fe": -0.62}, "moment_within_spheres_of_topmost_atoms_μB": {"Fe": 3.04}, "their_moment_within_spheres_in_the_crystal_μB": {"Fe": 3.38}}, "structure": {"cell": {"a": 6.029, "c": 11.458}, "sites": [["Fe", "2b", 0, 0, 0], ["Ti", "2c", "1/3", "2/3", 0.25], ["Ti", "4f", "1/3", "2/3", 0.4986], ["S", "12i", 0.0051, 0.3383, 0.1235]], "relaxed_in": "r²SCAN", "starting_structure": "a calculated one from the Materials Project", "slab": {"atoms": 80, "thickness_A": 21.0, "surface_cell": {"a": 6.01, "b": 11.46, "gamma": 90.5}}}, "ground_state": {"method": "r²SCAN", "program": "dft", "energy_above_hull_meV_per_atom": 52, "magnetic_order": "antiferromagnetic"}, "notes_on_the_results": {"notes": ["The remaining notes are on the crystal's structure and ground state.", "The crystal lies 52 meV per atom above another structure of this formula, one from the Materials Project in space group R-3.", "A distortion to a lower symmetry strains the crystal by up to 0.7% and shifts atoms by up to 0.07 Å, which is averaged out in the structure that is given.", "The ground state's bands, in r²SCAN, touch or overlap only slightly, and that functional can close a real gap."]}, "run_times": {"this_property": ["The learned potential PET-OMat, first guess at the structure, which DFT may not use (40 atoms): 10 s on 4 vCPUs (AMD EPYC).", "The learned potential PET-OMat, screening and relaxations of candidate slabs, 4 runs: from 73 s (at most 96 atoms, 1 face) to 5.3 min (at most 96 atoms, 6 faces) on 16 vCPUs, summing to 13 min.", "r²SCAN relaxation in a fixed cell, 3 runs (spin-polarised, cell with vacuum): from 4.4 min (40 atoms, 24 k-points, 7 steps) to 10 min (80 atoms, 16 k-points, 11 steps) on 16 vCPUs (AMD EPYC), summing to 21 min.", "r²SCAN single point, 6 runs (spin-polarised): from 3.7 min (40 atoms, 54 k-points, cell with vacuum) to 7.1 min (40 atoms, 330 k-points) on 16 vCPUs (AMD EPYC), summing to 31 min.", "r²SCAN single point (80 atoms, 45 k-points, spin-polarised, cell with vacuum): 6.8 min on 32 vCPUs (AMD EPYC).", "r²SCAN single point with band energies, 2 runs (spin-polarised, cell with vacuum): 4.7 min (40 atoms, 54 k-points, bands at 17 k-points) and 6.1 min (80 atoms, 30 k-points, bands at 14 k-points) on 16 vCPUs (AMD EPYC).", "r²SCAN relaxation in a fixed cell (80 atoms, 24 k-points, spin-polarised, cell with vacuum, 19 steps): 8.2 h on 16 vCPUs (AMD EPYC).", "Together these used 155 vCPU-hours.", "These runs were for 4 cuts of its faces together."]}}